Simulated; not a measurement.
{"material": "amorphous Mg₀.₈Ga₀.₂O₁.₁ on monolayer WSe₂", "family": "amorphous insulators on monolayer channels", "design": {"channel": "WSe2", "host": "Mg", "guest": "Ga", "share": 0.2, "nitrogen": 0}, "what": "one periodic stack of amorphous Mg₀.₈Ga₀.₂O₁.₁ and monolayer WSe₂, with two interfaces", "formula": "Ga14Mg56W12H8O81Se24", "method": "A stack is periodic, with one perfect trigonal prismatic sheet of 12 formula units between the two faces of a film of the insulator. The film was melted and quenched alone by the learned potential PET-MAD, with every mass set to 25 u, and four hydrogens on each face, which extra anions balance (two H₂O in an oxide). Restraints kept it within 21 Å, the anions apart, and each hydrogen on an anion near its face. That potential, with D3's dispersion, laid the sheet on the film and set the stack's height. Then r²SCAN+rVV10 relaxed its atoms for up to about eight steps at Γ, and r²SCAN at one other k-point lined up the sheet and the film's middle by the potentials at their atoms. The insulator's edges are medians over 6 cells of the glass alone, which PET-MAD quenched and r²SCAN relaxed. They are from PBE0 with 1/ε∞ of exact exchange, in one snapshot of PET-MAD's zero-point and 300 K vibrations. The sheet is cut from the 2H crystal, as r²SCAN+rVV10 relaxes that. Its edges are the free sheet's in HSE06, each moved as spin–orbit coupling moves r²SCAN's. The code is our DFT code, but for the crystal, the spin–orbit shifts and the glass's ε∞, which are VASP's.", "check_against_measurements": {"summary": "This method failed its check, against 20 barriers for holes by photoemission on MoS₂ and WS₂ of one or more layers. A change of insulator was 1.31 eV off (root mean square), where 0.5 was allowed and predicting no change gives 1.28. The values were 1.0 eV off, and the worst, one each of TiO₂ and ZnO, 2.5 eV. Three changes of channel on silica were 0.95 eV off, against 0.57. Six conduction edges by internal photoemission were from 0.4 eV too low to 1.4 eV too high. These figures are from before hydrogen was tethered to the anions in the melt. The channel's gap, which the barrier for electrons subtracts, is unchecked, as are the density, the permittivity and the bonds.", "properties": {}}, "caveats": ["The barriers rest on the dipoles of the film's faces, which the potential and the assumed amount of hydrogen set, and the standard errors leave that out. The potential feels no long-range field, and nothing keeps a film unpolarised. So a stack's barriers are for the film's middle, between faces whose own can differ by 2 eV. An insulator that is grown on a sheet may meet it quite differently, and its screening of the sheet's gap isn't included.", "A stack has a gap if r²SCAN gives it over 0.3 eV at its one k-point. The others are averaged in, and the mean is unsound if they are the majority.", "By our own rule, a cell is partly crystallised if its cations' strongest Bragg peak is over half a perfect crystal's. Glassy ones have 0.15 to 0.4 of it, and some lie between.", "The hybrid's gaps of these glasses can miss those of real films by about 2 eV either way. Silica's is 9.9 eV against a measured 8.9 (Afanas'ev and Stesmans, 2000).", "The quick quench leaves defects in some films, such as molecules of water, or silicon with under four anions."], "this_stack": {"electron_barrier_ev": 1.789, "hole_barrier_ev": 1.786, "r2scan_gap_at_one_k_point_ev": 1.902}, "mean_of_all_stacks": {"electron_barrier_ev": 1.534, "hole_barrier_ev": 2.04, "percent_with_a_gap": 100.0}, "partly_crystallised": false, "strongest_bragg_peak_of_the_cations": 0.203, "closest_pair_across_without_hydrogen": {"atoms": "Se–O", "angstrom": 2.9}, "hydrogens_on_no_anion": 0, "oxygens_with_two_or_more_hydrogens": 0, "quench_ps": 14.7, "structure_from_learned_potential": {"lattice_angstrom": [[11.424, 0.0, 0.0], [-5.712, 9.894, 0.0], [0.0, 0.0, 24.957]], "sites_fractional": [["W", 0.1477, 0.6547, 0.0597], ["Se", 0.8149, 0.3208, 0.9938], ["Se", 0.8155, 0.3223, 0.1277], ["W", 0.3148, 0.9885, 0.0595], ["Se", 0.9809, 0.6545, 0.9935], ["Se", 0.9825, 0.6549, 0.1271], ["W", 0.1487, 0.1549, 0.0605], ["Se", 0.8145, 0.8227, 0.9954], ["Se", 0.8158, 0.8205, 0.1284], ["W", 0.3141, 0.487, 0.0607], ["Se", 0.9806, 0.155, 0.9945], ["Se", 0.9845, 0.1575, 0.1271], ["W", 0.4797, 0.8197, 0.0609], ["Se", 0.1485, 0.4879, 0.9934], ["Se", 0.1487, 0.4899, 0.1273], ["W", 0.4825, 0.3213, 0.0604], ["Se", 0.1462, 0.9871, 0.994], ["Se", 0.1486, 0.9882, 0.1267], ["W", 0.6494, 0.6539, 0.0612], ["Se", 0.3156, 0.3208, 0.9943], ["Se", 0.3155, 0.3209, 0.1271], ["W", 0.8164, 0.9882, 0.0621], ["Se", 0.4826, 0.6543, 0.9949], ["Se", 0.4812, 0.6529, 0.1268], ["W", 0.6488, 0.1564, 0.0611], ["Se", 0.3162, 0.8216, 0.993], ["Se", 0.3121, 0.8216, 0.1254], ["W", 0.8153, 0.488, 0.0605], ["Se", 0.4836, 0.1554, 0.9935], ["Se", 0.4801, 0.1539, 0.127], ["W", 0.981, 0.8206, 0.0609], ["Se", 0.6489, 0.4883, 0.9938], ["Se", 0.6488, 0.4871, 0.1275], ["W", 0.9816, 0.323, 0.0607], ["Se", 0.6497, 0.9874, 0.9963], ["Se", 0.6462, 0.9873, 0.1271], ["Ga", 0.9968, 0.7163, 0.3323], ["O", 0.1365, 0.5352, 0.4246], ["O", 0.8566, 0.7593, 0.3424], ["O", 0.0191, 0.3386, 0.8558], ["Mg", 0.2289, 0.3937, 0.5471], ["O", 0.6193, 0.2065, 0.704], ["Mg", 0.3193, 0.676, 0.4557], ["O", 0.6226, 0.3036, 0.5032], ["Mg", 0.2265, 0.3634, 0.7568], ["O", 0.7895, 0.6021, 0.5587], ["Mg", 0.5893, 0.2936, 0.6435], ["Ga", 0.0905, 0.2909, 0.6412], ["Ga", 0.7326, 0.3476, 0.7455], ["Mg", 0.4049, 0.8669, 0.5658], ["O", 0.7015, 0.0883, 0.5125], ["Mg", 0.4726, 0.6367, 0.3215], ["O", 0.5668, 0.7684, 0.8634], ["O", 0.0226, 0.0577, 0.4256], ["O", 0.5061, 0.0147, 0.6197], ["Ga", 0.0245, 0.3954, 0.4713], ["O", 0.2182, 0.3126, 0.3774], ["Mg", 0.2417, 0.4945, 0.3754], ["O", 0.4199, 0.4485, 0.7755], ["Ga", 0.7809, 0.7188, 0.5064], ["O", 0.4926, 0.0965, 0.412], ["Mg", 0.2982, 0.9226, 0.3943], ["O", 0.9543, 0.9785, 0.6857], ["Ga", 0.9707, 0.4182, 0.7999], ["O", 0.3376, 0.6856, 0.5896], ["Mg", 0.5616, 0.9139, 0.3456], ["Mg", 0.096, 0.0305, 0.6263], ["O", 0.159, 0.8905, 0.8558], ["O", 0.9231, 0.5834, 0.3868], ["O", 0.1253, 0.8845, 0.3619], ["O", 0.6271, 0.0713, 0.2915], ["O", 0.7203, 0.9855, 0.7231], ["Mg", 0.976, 0.8751, 0.4063], ["O", 0.8736, 0.2905, 0.428], ["Mg", 0.1931, 0.5103, 0.8576], ["Mg", 0.4889, 0.5911, 0.8276], ["Mg", 0.2917, 0.6725, 0.7561], ["O", 0.205, 0.7815, 0.7466], ["O", 0.966, 0.8987, 0.5783], ["Mg", 0.0841, 0.508, 0.2871], ["Mg", 0.3634, 0.3245, 0.6334], ["O", 0.3858, 0.8969, 0.3356], ["Mg", 0.3369, 0.0194, 0.6177], ["O", 0.4107, 0.4887, 0.5916], ["O", 0.222, 0.0122, 0.675], ["O", 0.1575, 0.1295, 0.8757], ["Mg", 0.469, 0.5132, 0.4348], ["Mg", 0.8389, 0.0885, 0.4293], ["O", 0.6683, 0.6452, 0.446], ["Mg", 0.0234, 0.6688, 0.7102], ["Mg", 0.2835, 0.7893, 0.2751], ["O", 0.2027, 0.8373, 0.5745], ["O", 0.5208, 0.5071, 0.353], ["O", 0.0808, 0.6722, 0.2826], ["O", 0.985, 0.5822, 0.8264], ["O", 0.432, 0.0271, 0.5162], ["O", 0.6392, 0.9631, 0.415], ["Mg", 0.1252, 0.0413, 0.7362], ["O", 0.2696, 0.5651, 0.3026], ["O", 0.865, 0.0732, 0.3492], ["O", 0.8206, 0.0304, 0.2408], ["O", 0.6684, 0.4544, 0.7717], ["Ga", 0.5506, 0.0121, 0.4653], ["O", 0.4213, 0.6826, 0.7058], ["Ga", 0.5952, 0.1521, 0.8316], ["Mg", 0.3883, 0.3178, 0.356], ["O", 0.992, 0.5178, 0.5141], ["O", 0.3005, 0.1291, 0.7721], ["Mg", 0.3387, 0.9899, 0.7396], ["Mg", 0.3039, 0.0789, 0.8462], ["Ga", 0.5687, 0.2788, 0.4329], ["O", 0.1588, 0.486, 0.7756], ["O", 0.4563, 0.994, 0.7995], ["O", 0.5532, 0.432, 0.6642], ["Mg", 0.2264, 0.9234, 0.5055], ["O", 0.9189, 0.2255, 0.6691], ["Mg", 0.6138, 0.7909, 0.4404], ["O", 0.9173, 0.3602, 0.3125], ["Mg", 0.6081, 0.1587, 0.5582], ["O", 0.4256, 0.8003, 0.2267], ["Mg", 0.1965, 0.2204, 0.4504], ["Ga", 0.8549, 0.3951, 0.3756], ["Mg", 0.4666, 0.3105, 0.7896], ["Mg", 0.0476, 0.6516, 0.4513], ["O", 0.0494, 0.036, 0.2905], ["O", 0.3653, 0.1602, 0.3233], ["O", 0.1126, 0.4418, 0.606], ["Mg", 0.1439, 0.6236, 0.5839], ["O", 0.2393, 0.8004, 0.4548], ["O", 0.494, 0.2271, 0.8533], ["Mg", 0.5824, 0.5484, 0.7262], ["O", 0.7064, 0.9542, 0.614], ["Mg", 0.8301, 0.6193, 0.8049], ["Mg", 0.6148, 0.928, 0.2424], ["O", 0.2467, 0.3712, 0.6816], ["O", 0.3478, 0.5264, 0.4891], ["O", 0.6593, 0.7345, 0.5584], ["Mg", 0.8254, 0.9076, 0.3058], ["Mg", 0.0141, 0.1695, 0.8419], ["Mg", 0.5927, 0.8231, 0.6818], ["Mg", 0.809, 0.8606, 0.6202], ["Mg", 0.8233, 0.8086, 0.7284], ["O", 0.212, 0.0869, 0.5009], ["Mg", 0.7123, 0.5755, 0.3756], ["Mg", 0.9873, 0.7375, 0.5818], ["Mg", 0.0563, 0.1488, 0.3553], ["Ga", 0.7359, 0.8193, 0.8437], ["O", 0.054, 0.1694, 0.7637], ["Mg", 0.7967, 0.4377, 0.54], ["O", 0.1607, 0.2119, 0.5976], ["Mg", 0.4073, 0.2058, 0.5177], ["O", 0.4222, 0.3123, 0.442], ["Mg", 0.6219, 0.5749, 0.6091], ["O", 0.5055, 0.8237, 0.5036], ["O", 0.9154, 0.4538, 0.7268], ["Mg", 0.4709, 0.8674, 0.8504], ["O", 0.4376, 0.6692, 0.3985], ["Mg", 0.0075, 0.992, 0.5056], ["Ga", 0.1471, 0.7473, 0.8199], ["O", 0.0882, 0.2862, 0.4937], ["O", 0.9682, 0.7898, 0.4775], ["O", 0.0031, 0.6143, 0.6339], ["O", 0.8894, 0.9763, 0.8496], ["O", 0.8376, 0.7274, 0.8746], ["O", 0.7494, 0.3136, 0.6034], ["Ga", 0.9015, 0.0954, 0.7191], ["O", 0.4289, 0.211, 0.5953], ["Mg", 0.206, 0.0087, 0.2976], ["Mg", 0.4964, 0.1044, 0.3264], ["O", 0.2866, 0.7092, 0.8398], ["Mg", 0.8188, 0.1668, 0.2969], ["O", 0.2539, 0.9306, 0.2392], ["Mg", 0.0158, 0.9207, 0.8788], ["O", 0.7687, 0.2728, 0.8053], ["Mg", 0.4586, 0.6468, 0.5464], ["O", 0.6795, 0.373, 0.377], ["Ga", 0.6895, 0.9291, 0.5404], ["O", 0.692, 0.7167, 0.6712], ["O", 0.687, 0.7007, 0.786], ["Mg", 0.6842, 0.0966, 0.6612], ["O", 0.9489, 0.7592, 0.7526], ["O", 0.8016, 0.9138, 0.4877], ["O", 0.6246, 0.8132, 0.3015], ["O", 0.3424, 0.4844, 0.8789], ["Mg", 0.3251, 0.558, 0.6467], ["Mg", 0.925, 0.4116, 0.6462], ["O", 0.609, 0.0439, 0.8846], ["H", 0.4072, 0.7147, 0.2126], ["H", 0.8665, 0.0521, 0.2068], ["H", 0.3266, 0.9955, 0.2174], ["H", 0.0431, 0.0754, 0.2573], ["H", 0.2008, 0.1933, 0.9044], ["H", 0.3699, 0.5075, 0.9155], ["H", 0.6985, 0.0682, 0.896], ["H", 0.8051, 0.6749, 0.907]]}, "structure_after_r2scan": {"lattice_angstrom": [[11.424, 0.0, 0.0], [-5.712, 9.894, 0.0], [0.0, 0.0, 24.957]], "sites_fractional": [["W", 0.1276, 0.6409, 0.0587], ["Se", 0.7932, 0.3059, 0.9914], ["Se", 0.7943, 0.3065, 0.1263], ["W", 0.2934, 0.9723, 0.0585], ["Se", 0.9601, 0.6395, 0.9921], ["Se", 0.9608, 0.639, 0.1264], ["W", 0.1279, 0.1398, 0.0587], ["Se", 0.7923, 0.8069, 0.9939], ["Se", 0.7946, 0.806, 0.1276], ["W", 0.2938, 0.4723, 0.0599], ["Se", 0.9594, 0.1393, 0.9922], ["Se", 0.9644, 0.1433, 0.1253], ["W", 0.4582, 0.8056, 0.0605], ["Se", 0.1286, 0.4738, 0.9921], ["Se", 0.1267, 0.474, 0.126], ["W", 0.4608, 0.3059, 0.0592], ["Se", 0.1248, 0.9711, 0.9923], ["Se", 0.1273, 0.9731, 0.1259], ["W", 0.6275, 0.6392, 0.0606], ["Se", 0.2949, 0.307, 0.9926], ["Se", 0.2941, 0.3051, 0.1264], ["W", 0.7949, 0.9733, 0.0606], ["Se", 0.4617, 0.6411, 0.9944], ["Se", 0.4597, 0.6387, 0.1271], ["W", 0.6277, 0.1404, 0.0592], ["Se", 0.295, 0.8066, 0.9914], ["Se", 0.2912, 0.8068, 0.1259], ["W", 0.794, 0.4723, 0.0591], ["Se", 0.4614, 0.1398, 0.9917], ["Se", 0.4599, 0.1388, 0.1258], ["W", 0.9596, 0.8053, 0.0598], ["Se", 0.6274, 0.4738, 0.9924], ["Se", 0.6275, 0.4715, 0.1266], ["W", 0.9602, 0.3075, 0.0586], ["Se", 0.6273, 0.9709, 0.9944], ["Se", 0.6262, 0.9732, 0.1264], ["Ga", 0.9998, 0.7213, 0.3316], ["O", 0.1389, 0.538, 0.4241], ["O", 0.8575, 0.7617, 0.3416], ["O", 0.0258, 0.3436, 0.8583], ["Mg", 0.2322, 0.3965, 0.5475], ["O", 0.627, 0.2121, 0.7059], ["Mg", 0.3223, 0.6791, 0.4558], ["O", 0.6265, 0.3063, 0.5036], ["Mg", 0.2319, 0.3594, 0.7574], ["O", 0.7941, 0.6054, 0.5587], ["Mg", 0.5919, 0.2938, 0.6445], ["Ga", 0.094, 0.2954, 0.6418], ["Ga", 0.7441, 0.3562, 0.7454], ["Mg", 0.4131, 0.8725, 0.5671], ["O", 0.7051, 0.0903, 0.5124], ["Mg", 0.4755, 0.6358, 0.3226], ["O", 0.5725, 0.7666, 0.8668], ["O", 0.0251, 0.0602, 0.4257], ["O", 0.5122, 0.0214, 0.6215], ["Ga", 0.0273, 0.3987, 0.4713], ["O", 0.2201, 0.3137, 0.3781], ["Mg", 0.2444, 0.4953, 0.3759], ["O", 0.4263, 0.4478, 0.776], ["Ga", 0.7848, 0.7222, 0.5066], ["O", 0.4947, 0.0992, 0.4124], ["Mg", 0.2994, 0.9271, 0.3935], ["O", 0.9584, 0.9831, 0.6839], ["Ga", 0.979, 0.4238, 0.8007], ["O", 0.3487, 0.6938, 0.5934], ["Mg", 0.5581, 0.9128, 0.3462], ["Mg", 0.1008, 0.0353, 0.626], ["O", 0.1709, 0.8949, 0.8584], ["O", 0.9284, 0.5876, 0.3856], ["O", 0.1267, 0.8898, 0.3607], ["O", 0.6276, 0.0742, 0.2913], ["O", 0.7289, 0.9821, 0.7246], ["Mg", 0.9763, 0.8774, 0.4061], ["O", 0.8767, 0.2926, 0.4278], ["Mg", 0.2031, 0.5106, 0.8576], ["Mg", 0.4983, 0.5915, 0.8277], ["Mg", 0.2967, 0.6719, 0.757], ["O", 0.2113, 0.7831, 0.7484], ["O", 0.9707, 0.9014, 0.5778], ["Mg", 0.0898, 0.5153, 0.2894], ["Mg", 0.3672, 0.3274, 0.6338], ["O", 0.3855, 0.9021, 0.334], ["Mg", 0.3399, 0.0209, 0.6177], ["O", 0.4154, 0.4918, 0.5923], ["O", 0.2212, 0.0051, 0.6746], ["O", 0.165, 0.1337, 0.8744], ["Mg", 0.4725, 0.5154, 0.4358], ["Mg", 0.8389, 0.0899, 0.4302], ["O", 0.6719, 0.6483, 0.4462], ["Mg", 0.0317, 0.6827, 0.711], ["Mg", 0.2844, 0.8044, 0.2718], ["O", 0.2083, 0.8384, 0.5739], ["O", 0.5242, 0.5081, 0.3537], ["O", 0.0848, 0.6789, 0.2811], ["O", 0.9925, 0.5893, 0.8262], ["O", 0.437, 0.0307, 0.5173], ["O", 0.6391, 0.964, 0.415], ["Mg", 0.1198, 0.0222, 0.7376], ["O", 0.2737, 0.5615, 0.3021], ["O", 0.8637, 0.074, 0.3497], ["O", 0.8152, 0.029, 0.2402], ["O", 0.6797, 0.4629, 0.7715], ["Ga", 0.5526, 0.0139, 0.4658], ["O", 0.4293, 0.6823, 0.7082], ["Ga", 0.6068, 0.1532, 0.8289], ["Mg", 0.3898, 0.3197, 0.3566], ["O", 0.9933, 0.5198, 0.5136], ["O", 0.3039, 0.1257, 0.7712], ["Mg", 0.3458, 0.9893, 0.739], ["Mg", 0.3139, 0.0826, 0.8457], ["Ga", 0.5723, 0.2816, 0.4335], ["O", 0.1652, 0.4846, 0.7768], ["O", 0.4666, 0.9937, 0.798], ["O", 0.5575, 0.4339, 0.665], ["Mg", 0.233, 0.9266, 0.5053], ["O", 0.923, 0.2311, 0.6708], ["Mg", 0.6161, 0.7932, 0.4408], ["O", 0.9215, 0.3639, 0.3124], ["Mg", 0.6146, 0.1626, 0.5582], ["O", 0.4215, 0.7995, 0.2246], ["Mg", 0.1986, 0.2222, 0.4507], ["Ga", 0.8592, 0.3984, 0.3758], ["Mg", 0.476, 0.3105, 0.7868], ["Mg", 0.05, 0.6552, 0.4514], ["O", 0.0506, 0.0434, 0.2899], ["O", 0.3693, 0.1651, 0.322], ["O", 0.1191, 0.4494, 0.608], ["Mg", 0.1552, 0.6341, 0.5877], ["O", 0.2434, 0.8042, 0.4537], ["O", 0.5053, 0.2281, 0.851], ["Mg", 0.5883, 0.5525, 0.7261], ["O", 0.7114, 0.9584, 0.6143], ["Mg", 0.8414, 0.6304, 0.8037], ["Mg", 0.6108, 0.9289, 0.2431], ["O", 0.2502, 0.3723, 0.6823], ["O", 0.3515, 0.531, 0.4901], ["O", 0.6634, 0.7378, 0.5589], ["Mg", 0.8235, 0.9092, 0.3062], ["Mg", 0.0176, 0.1732, 0.8422], ["Mg", 0.5959, 0.8254, 0.6806], ["Mg", 0.8148, 0.865, 0.6205], ["Mg", 0.8237, 0.8196, 0.7296], ["O", 0.2158, 0.0887, 0.501], ["Mg", 0.7149, 0.5773, 0.3758], ["Mg", 0.9918, 0.7403, 0.581], ["Mg", 0.0557, 0.1518, 0.356], ["Ga", 0.7423, 0.8214, 0.846], ["O", 0.0577, 0.1667, 0.765], ["Mg", 0.8001, 0.4407, 0.5403], ["O", 0.1627, 0.2162, 0.5974], ["Mg", 0.4107, 0.2084, 0.5184], ["O", 0.4257, 0.3151, 0.4423], ["Mg", 0.6268, 0.5777, 0.6095], ["O", 0.5088, 0.8268, 0.5045], ["O", 0.9257, 0.4655, 0.7272], ["Mg", 0.4806, 0.8689, 0.8498], ["O", 0.4404, 0.6717, 0.3986], ["Mg", 0.0114, 0.9938, 0.5053], ["Ga", 0.1578, 0.7513, 0.8222], ["O", 0.0916, 0.2903, 0.4941], ["O", 0.9706, 0.7913, 0.4768], ["O", 0.0096, 0.6228, 0.6351], ["O", 0.8919, 0.9818, 0.8537], ["O", 0.8512, 0.7359, 0.8742], ["O", 0.7542, 0.3173, 0.6043], ["Ga", 0.9092, 0.0999, 0.7192], ["O", 0.4303, 0.2127, 0.5963], ["Mg", 0.2068, 0.0167, 0.2971], ["Mg", 0.5011, 0.111, 0.3274], ["O", 0.2951, 0.7103, 0.8413], ["Mg", 0.8195, 0.1694, 0.2976], ["O", 0.2549, 0.9434, 0.2361], ["Mg", 0.0257, 0.9275, 0.8754], ["O", 0.7814, 0.2772, 0.8039], ["Mg", 0.4629, 0.6506, 0.5475], ["O", 0.6839, 0.3757, 0.3776], ["Ga", 0.6936, 0.9312, 0.5406], ["O", 0.6974, 0.7197, 0.6717], ["O", 0.6934, 0.7043, 0.7876], ["Mg", 0.6928, 0.1031, 0.6616], ["O", 0.9641, 0.7857, 0.7544], ["O", 0.8049, 0.9161, 0.4875], ["O", 0.6216, 0.8134, 0.3009], ["O", 0.3524, 0.4858, 0.8803], ["Mg", 0.3314, 0.5598, 0.6483], ["Mg", 0.9317, 0.42, 0.6468], ["O", 0.6219, 0.0479, 0.8835], ["H", 0.4029, 0.7076, 0.2276], ["H", 0.865, 0.0483, 0.2072], ["H", 0.3333, 0.0138, 0.2184], ["H", 0.0449, 0.0854, 0.2574], ["H", 0.2111, 0.2022, 0.9014], ["H", 0.3884, 0.5291, 0.9142], ["H", 0.7119, 0.065, 0.8907], ["H", 0.8257, 0.6799, 0.9057]]}, "definitions": "The barrier for holes is the channel's valence edge less the insulator's, and that for electrons is the insulator's conduction edge less the channel's. By our own rule, the glass's valence edge passes over one filled level for every 20 anions, which in oxides usually puts it 0.2 to 0.7 eV under the highest, and with nitrogen can put it further. Its conduction edge passes over up to as many empty levels that are spread over fewer than ten atoms.", "run_times": ["r²SCAN and HSE06 on the channel in our DFT code, 2 runs (3 to 12 atoms): 24 to 45 s each on 16 vCPUs (AMD EPYC, Intel Xeon).", "melt, quench and vibrations of the glass with PET-MAD, 6 runs (126 atoms): 2,726 to 3,379 s each on 4 vCPUs (AMD EPYC).", "r²SCAN relaxation of the glass in our DFT code, 6 runs (126 atoms): 96 to 227 s each on 16 vCPUs (AMD EPYC).", "levels of the glass in our DFT code, once with HSE06 and twice with dielectric-dependent PBE0, 6 runs (126 atoms): 321 to 551 s each on 16 vCPUs (AMD EPYC).", "melt and quench of the film with PET-MAD, 16 runs (159 atoms): 1,903 to 3,832 s each on 4 vCPUs (AMD EPYC).", "relaxation of the sheet on the film with PET-MAD and D3, 16 runs (195 atoms): 452 to 760 s each on 4 vCPUs (AMD EPYC).", "r²SCAN+rVV10 relaxation of the stack in our DFT code, 16 runs (195 atoms): 82 to 324 s each on 16 vCPUs (AMD EPYC, Intel Xeon)."]}